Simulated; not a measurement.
{"fragment": "SiCl3F", "formula": "SiCl3F", "face": "hexagonal MoSi₂(10-11)", "about": "Part of a network of reactions for the thermal atomic layer deposition of MoSi2 on itself. The slab was cut from the crystal at rev-vdW-DF2's lattice (a = 4.612, c = 6.600 Å), and is 6.8 Å thick, with its lowest 45% of atoms held and Si outermost. In rev-vdW-DF2 it had the lowest surface energy, by only 0.7%, of 24 endings of 6 low-index faces that aren't polar, each in its smallest cell, at chemical potentials midway between those of the film's equilibria with its two neighbouring solids. In rev-vdW-DF2's tests of this slab with Cl, CO and an adatom, a finer k-mesh than the energies' moved an energy of adsorption by up to 0.02 eV (1.5%), a wider cell (where the site was the same) by 0.02 eV (1.3%), and more held layers by 0.03 eV (2.0%), where the percentages are of those energies' mean size. The solid MoSi2 of a cycle's reactions is the usual form, against which this one's static energy is +0.028 eV an atom in rev-vdW-DF2. The film is taken to be this form of the crystal, though it may grow in another, or be amorphous.", "method": "Plane-wave PAW DFT. rev-vdW-DF2 made the structures and vibrations, from starts that learned potentials proposed, and r²SCAN+rVV10, optB88-vdW and RPBE are single points on those structures. optB88-vdW is close kin to rev-vdW-DF2, so their agreement shows little, and RPBE has no dispersion, so it binds large fragments too weakly. A star marks what is adsorbed. Each fragment is alone in its cell on a clean face, where a film that grows is crowded and rough. Energies are electronic, with no zero-point energy unless they say so. The slab is Mo18Si42, with its lowest 27 atoms held, in a cell of 1.07 nm² by 25 Å, with a dipole correction. Its k-mesh is 2×2 shifted for structures and 3×3 for energies, which are extrapolated from a Gaussian smearing of 0.2 eV. Each energy had a search for lower electronic states. rev-vdW-DF2's also tested for a magnet, and the other methods have spin only where it found one. Free molecules and solids were relaxed in rev-vdW-DF2 too, in cells and meshes of their own, and each method has one cutoff for them and the slab. Atoms count as bonded within 1.22 times the sum of their covalent radii plus 0.1 Å, and hollows of different stacking aren't told apart. Wavenumbers are with the slab held still, so by the reduced mass the stretch of a bond to one of its atoms is too low, by up to about half where that atom is much the lighter.", "search": "The learned potential PET-MAD relaxed 112 starts, which were made by bringing the free molecule down onto the face, so a form that lies behind a barrier isn't among them. It then tried 96 changes to the lowest. Another learned potential relaxed 144 more starts. DFT relaxed 5 of the proposed structures.", "known_errors": ["Against 9 binding energies of H, O and small molecules on Ru, Rh and Ir, derived from measurements, the mean absolute error was 0.33 eV (29% of the mean size) in rev-vdW-DF2, 0.49 (43%) in r²SCAN+rVV10, 0.33 (29%) in optB88-vdW and 0.29 (25%) in RPBE. In rev-vdW-DF2, all of them were too strong. RPBE's error is mostly that of NH₃ and two alkanes, which it binds too weakly or not at all. In rev-vdW-DF2, 7 differences between them of over 0.2 eV (0.61 on average) were 25% off, and 100% had the right sign. So rev-vdW-DF2 missed our pass mark (0.2 eV and 25%, with differences under 50% off and 85% right in sign). Trends between faces are barely tested. No measured case had a halogen, a precursor or a large ligand, or was on Mo or a compound.", "A random 75 early fragments were searched again, about three times as hard and from another seed. In rev-vdW-DF2 that found a state over 0.1 eV lower (3% of a mean formation energy) in 6 of them, by at most 0.8 eV. The larger ones among them had had about 50 to 65 starts on PET-MAD, where later ones have 112."], "adsorption_energy_eV": {"reaction": "SiCl3F(g) → SiCl3F*", "rev-vdW-DF2": -0.41, "r²SCAN+rVV10": -0.42, "optB88-vdW": -0.52, "RPBE": 0.22, "range": "0.74 eV, 189% of their mean size (0.11 eV without RPBE)", "signs": "differ, but only by RPBE's"}, "formation_energy_eV": {"reaction": "HF(g) + SiH4(g) + 3 HCl(g) → SiCl3F* + 4 H2(g)", "rev-vdW-DF2": -4.05, "r²SCAN+rVV10": -4.28, "optB88-vdW": -4.28, "RPBE": -3.0, "range": "1.28 eV, 33% of their mean size (0.23 eV without RPBE)", "signs": "agree"}, "desorption": {"about": "Whole, by detailed balance with an ideal gas, assuming that every collision sticks with no barrier, on 15 sites a nm². It may react sooner. The adsorbate's atoms vibrate harmonically on a rigid slab, with imaginary modes and those under 50 cm⁻¹ raised to that, which understates the entropy of what is loosely bound.", "°C": [200, 300, 400], "rev-vdW-DF2_zero_point_change_on_adsorbing_eV": 0.02, "free_energy_of_adsorption_at_10_Pa_eV": {"rev-vdW-DF2": [0.8, 1.04, 1.27], "r²SCAN+rVV10": [0.79, 1.03, 1.26], "optB88-vdW": [0.69, 0.93, 1.16]}, "log10_rate_constant_per_s": {"rev-vdW-DF2": [12.3, 12.9, 13.2], "r²SCAN+rVV10": [12.2, 12.8, 13.2], "optB88-vdW": [11.2, 11.9, 12.4], "range": [1.1, 1.0, 0.8]}, "unbound_at_this_structure_or_too_weakly_bound_for_a_rate_in": ["RPBE"]}, "in_rev-vdW-DF2": {"bonded": "no bond to the slab", "bonds_to_the_slab_Å": "none, and the nearest contact is 3.54 Å", "own_bonds_Å": {"F1–Si2": 1.59, "Si2–Cl3": 2.02, "Si2–Cl4": 2.04, "Si2–Cl5": 2.03}, "bader_charge_e": -0.04, "bader_charges_e": {"F1": -0.84, "Si2": 3.0, "Cl3": -0.73, "Cl4": -0.73, "Cl5": -0.74}, "work_function_eV": {"clean": 5.07, "with_it": 5.13}, "largest_move_of_a_slab_atom_Å": 0.01, "wavenumbers_cm-1": "12 13 21 34 37 41 153 154 219 261 262 435 591 602 900", "poses_and_their_eV_above_it_on_the_structures_mesh": [["no bond to the slab", 0.0], ["no bond to the slab", 0.05]], "structure_Å": "F1 0.00 0.00 5.17; Si2 -0.19 0.21 3.61; Cl3 -1.68 1.54 3.31; Cl4 1.57 0.91 2.86; Cl5 -0.64 -1.59 2.78"}, "run_times": ["a search for a fragment's poses with the learned potential PET-MAD (65 atoms): 330 s on 16 vCPUs (Intel Xeon).", "relaxations with a learned potential, and not DFT (65 atoms): 24 s on one shared H100.", "rev-vdW-DF2 relaxation of a slab, 6 runs (60 to 65 atoms): 35 to 524 s each on 16 vCPUs (AMD EPYC, Intel Xeon).", "rev-vdW-DF2 single point on a slab, with a search for lower electronic states, 3 runs (60 to 65 atoms): 21 to 398 s each on 16 vCPUs (AMD EPYC, Intel Xeon).", "r²SCAN+rVV10 single point on a slab, with a search for lower electronic states, 2 runs (60 to 65 atoms): 94 to 185 s each on 16 vCPUs (Intel Xeon).", "optB88-vdW single point on a slab, with a search for lower electronic states, 2 runs (60 to 65 atoms): 35 to 38 s each on 16 vCPUs (Intel Xeon).", "RPBE single point on a slab, with a search for lower electronic states, 2 runs (60 to 65 atoms): 19 to 33 s each on 16 vCPUs (AMD EPYC, Intel Xeon).", "rev-vdW-DF2 force constants of an adsorbate by finite differences in the DFT code (65 atoms): 342 s on 16 vCPUs (Intel Xeon)."]}